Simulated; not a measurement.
{"formula": "Ca2MgSi2O7", "space_group": "P-42_1m", "property": "dielectric response", "method": {"name": "r²SCAN perturbation theory, at 0 K", "program": "dft", "known_error": "In our tests against measurements, in r²SCAN, electronic permittivities of main-group and closed-shell compounds were typically 4% too high (65 crystals), and static ones under 20 were 4% off (85, mostly measured at room temperature)."}, "notes": ["The indices and the reflectance, at normal incidence, hold well below the gap and above the vibrations, and the polarisability is by Clausius and Mossotti's relation. A single permittivity is a mean over directions, and the single index and the reflectance follow from the mean electronic permittivity. The principal indices are listed lowest first, and the birefringence is their spread.", "Tensors have x along a and y in the plane of a and b, and a Born tensor is that of the atom at its site's listed position, with a row for each direction of the field. An element's sites are numbered in the structure's order.", "The listed frequencies are harmonic, at Γ and transverse, with each degenerate set given once. Stability away from Γ wasn't calculated.", "The static permittivity is for a cell that keeps its shape, so it leaves out any part from a piezoelectric strain.", "The remaining notes are on the crystal's structure and ground state.", "The gap in r²SCAN is typically 20 to 30% too narrow, by our tests."], "structure": {"cell": {"a": 7.821, "c": 4.984}, "sites": [["Ca", "4e", 0.1682, 0.6682, 0.4956], ["Mg", "2a", 0, 0, 0], ["Si", "4e", 0.3591, 0.8591, 0.0689], ["O", "2c", 0, 0.5, 0.8141], ["O", "4e", 0.3582, 0.8582, 0.7477], ["O", "8f", 0.0819, 0.1847, 0.7813]], "relaxed_in": "r²SCAN", "starting_structure": "a calculated one from the Materials Project"}, "values": {"static_permittivity": 10.7, "electronic_permittivity": 2.75, "ionic_permittivity": 7.94, "refractive_index": 1.66, "principal_refractive_indices": [1.656, 1.656, 1.664], "birefringence": 0.008, "reflectance_below_the_gap": 0.061, "electronic_polarisability_Å3_per_formula_unit": 13.4, "static_permittivity_tensor": [[12.5, 0, 0], [0, 12.5, 0], [0, 0, 7.14]], "electronic_permittivity_tensor": [[2.74, 0, 0], [0, 2.74, 0], [0, 0, 2.77]], "born_charges_e": [{"site": "Ca", "mean": 2.4, "tensor": [[2.36, 0.27, -0.16], [0.27, 2.36, -0.16], [-0.04, -0.04, 2.46]]}, {"site": "Mg", "mean": 1.93, "tensor": [[2.09, -0.02, 0], [0.02, 2.09, 0], [0, 0, 1.61]]}, {"site": "Si", "mean": 2.82, "tensor": [[2.73, 0.09, 0.03], [0.09, 2.73, 0.03], [-0.03, -0.03, 2.98]]}, {"site": "O1", "mean": -1.89, "tensor": [[-2.05, 0.74, 0], [0.74, -2.05, 0], [0, 0, -1.56]]}, {"site": "O2", "mean": -1.75, "tensor": [[-1.51, -0.1, -0.05], [-0.1, -1.51, -0.05], [-0.02, -0.02, -2.22]]}, {"site": "O3", "mean": -1.74, "tensor": [[-1.67, -0.07, 0.04], [-0.16, -1.93, -0.19], [0.04, -0.09, -1.62]]}], "infrared_active_frequencies_cm-1": [70, 126, 154, 167, 184, 188, 221, 248, 261, 273, 312, 318, 358, 376, 393, 464, 491, 514, 586, 626, 636, 678, 856, 916, 940, 980, 1014, 1025], "permittivity_that_each_adds": [0.35, 4.17, 0.18, 0.19, 0.62, 0.01, 0.02, 0.0, 0.5, 0.37, 0.03, 0.14, 0.0, 0.06, 0.24, 0.46, 0.01, 0.01, 0.03, 0.01, 0.12, 0.0, 0.08, 0.02, 0.16, 0.04, 0.12, 0.02], "other_optical_frequencies_cm-1": [44, 89, 126, 147, 195, 211, 217, 219, 247, 262, 264, 309, 442, 446, 473, 491, 545, 606, 660, 912, 937, 1005, 1006], "highest_polar_longitudinal_frequency_cm-1": 1095}, "measured": ["The measured static permittivity is 7.97, along c, at constant stress, by capacitance measurement, on a single crystal (Shannon et al., European Journal of Mineralogy, 1992).", "The measured static permittivity is 11.83, in the basal plane, at constant stress, by capacitance measurement, on a single crystal (Shannon et al., European Journal of Mineralogy, 1992).", "The measured refractive index is 1.64, for light polarised along c (quoted by Mindat).", "The measured refractive index is 1.632, for light polarised in the basal plane (quoted by Mindat).", "A static permittivity can change greatly with temperature where a phonon is soft.", "An index that is measured with visible or near-infrared light lies above its long-wavelength limit, and the more so the nearer the light is to the gap.", "Measured: refractive index 1.65 (akermanite, at 589 nm, single value).", "Measured: refractive index 1.633 (akermanite, at 589 nm).", "Measured: refractive index 1.63 (akermanite, at 589 nm, single value for birefringent crystal).", "Measured: size of the birefringence 0.007 (akermanite, at 589 nm).", "Measured: size of the birefringence 0.008 (åkermanite).", "Measured: size of the birefringence 0.006 (åkermanite).", "Measured: static permittivity 11.7 (in the basal plane, 295 K, capacitance).", "Measured: static permittivity 8 (along c, 295 K, capacitance)."], "ground_state": {"method": "r²SCAN", "program": "dft", "energy_above_hull_meV_per_atom": 21, "magnetic_order": "none"}, "notes_on_the_results": {"notes": ["Of the 7.94 that the ions add to the mean permittivity, 4.17 comes from the vibration at 126 cm⁻¹ (kinetic energy 49% Ca and 41% O). The lowest vibration that adds 0.1 or more is at 70 cm⁻¹ (55% O and 30% Ca), and adds 0.35. The polar vibrations' mean frequency, weighted by what each adds and taken over inverse squares, is 143 cm⁻¹.", "The lowest optical vibration's kinetic energy is 49% Ca and 47% O, and the highest one's 76% O and 24% Si."]}, "run_times": {"this_property": ["r²SCAN DFPT Γ-point phonons, permittivity and Born charges with their ground state (24 atoms, 45 k-points, 45-point k-mesh for the density and further k-points of its own for the field's response): 60 s on 16 vCPUs (Intel Xeon)."]}}